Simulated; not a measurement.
{"formula": "Cs4AuI2Br", "space_group": "P2/m", "property": "spin–orbit splittings at the band edges", "method": {"name": "r²SCAN with spin–orbit coupling", "program": "dft", "known_error": "In our tests on 11 semiconductors with no atom heavier than tellurium, r²SCAN's split-off energies were typically 5% under the measured ones (in Carrier and Wei, arXiv:cond-mat/0403409), while its gaps are usually too narrow, and its spin splittings have had only one test against measurement (Sakano et al., arXiv:1205.3005)."}, "notes": ["The bands, and so the gap, were made self-consistent with spin–orbit coupling, with no atom moved.", "The crystal has an inversion, which with time reversal keeps every level twofold, so no band's spins are split.", "Coordinates of k are in the reciprocal axes of the conventional cell.", "The remaining notes are on the crystal's structure and ground state.", "In our tests on compounds of Rh, Ir, Pd, Pt or Au with oxygen or a halogen, the gap in r²SCAN+rVV10 was typically 30 to 50% narrower than HSE06's, which may itself be too wide."], "structure": {"cell": {"a": 9.104, "b": 5.25, "c": 9.084, "beta": 109.45}, "sites": [["Cs", "2m", 0.2557, 0, 0.7687], ["Cs", "2n", 0.2436, 0.5, 0.2314], ["Au", "1a", 0, 0, 0], ["I", "1f", 0, 0.5, 0.5], ["I", "1g", 0.5, 0, 0.5], ["Br", "1e", 0.5, 0.5, 0]], "relaxed_in": "r²SCAN+rVV10", "starting_structure": "a calculated one from the Alexandria database"}, "values": {"r²SCAN_gap_without_the_coupling_eV": 3.75, "r²SCAN_gap_with_the_coupling_eV": 3.65, "valence_top_at": "zone-boundary point k = (0, 0, 0.5)", "conduction_bottom_at": "zone-boundary point k = (0, 0, 0.5)", "valence_spin_splitting_meV": 0, "valence_spin_splitting_coefficient_α_eV_Å": 0, "conduction_spin_splitting_meV": 0, "conduction_spin_splitting_coefficient_α_eV_Å": 0}, "ground_state": {"method": "r²SCAN+rVV10", "program": "dft", "energy_above_hull_meV_per_atom": 63, "magnetic_order": "none"}, "notes_on_the_results": {"notes": ["Without the coupling, neither edge is a threefold level that lies clear of the other bands, so no split-off energy is given."]}, "run_times": {"this_property": ["r²SCAN single point, 2 runs (8 atoms): 9 s (32 k-points) and 14 s (96 k-points) on 4 vCPUs.", "r²SCAN single point with band energies (8 atoms, 32 k-points, bands at 78 k-points): 5 s on 16 vCPUs (AMD EPYC).", "r²SCAN single point with band energies (8 atoms, 32 k-points, bands at 50 k-points): 20 s on 4 vCPUs (AMD EPYC).", "r²SCAN+SOC single point with band energies (8 atoms, 32 k-points, with a search for the band edges over many further k-points): 9 s on 16 vCPUs (AMD EPYC).", "Together these used 6.6 vCPU-minutes."]}}